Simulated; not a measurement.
{"formula": "La3YIn12", "space_group": "P4/mmm", "property": "electric field gradients and quadrupole couplings", "method": {"name": "r²SCAN", "program": "dft", "known_error": "In our tests on 74 crystals, 83 quadrupole couplings of various elements lay typically 10% from the measured ones, and within 25% four times in five, though small ones can be far off."}, "notes": ["The gradients are for atoms at rest. Vzz is the tensor's principal value of largest size. A coupling is the size of eQVzz/h, for the isotope's tabulated quadrupole moment Q (Stone, IAEA, INDC(NDS)-0833, 2021). A site's number counts its element's sites in the structure's order.", "Spin–orbit coupling is left out, which can move the gradients at and beside In. In our tests it moved some heavy elements' by next to nothing, and Bi's in Bi₂Se₃ by over half."], "caution": "Some of these results are doubtful; see the notes after them.", "structure": {"cell": {"a": 4.738, "c": 18.887}, "sites": [["La", "1a", 0, 0, 0], ["La", "2g", 0, 0, 0.2548], ["Y", "1b", 0, 0, 0.5], ["In", "1c", 0.5, 0.5, 0], ["In", "1d", 0.5, 0.5, 0.5], ["In", "2h", 0.5, 0.5, 0.2515], ["In", "4i", 0, 0.5, 0.1271], ["In", "4i", 0, 0.5, 0.3806]], "relaxed_in": "r²SCAN", "starting_structure": "a calculated one from the Alexandria database"}, "values": {"sites": {"La1": {"Vzz_1e21_V_per_m2": 0.77, "asymmetry": 0.0, "isotope": "139La", "quadrupole_coupling_size_MHz": 3.82, "highest_NQR_line_MHz": 0.819}, "La2": {"Vzz_1e21_V_per_m2": 1.03, "asymmetry": 0.0, "isotope": "139La", "quadrupole_coupling_size_MHz": 5.12, "highest_NQR_line_MHz": 1.1}, "Y": {"Vzz_1e21_V_per_m2": -1.94, "asymmetry": 0.0}, "In1": {"Vzz_1e21_V_per_m2": 12.3, "asymmetry": 0.0, "Vzz_axis": "along c", "isotope": "115In", "quadrupole_coupling_size_MHz": 230, "highest_NQR_line_MHz": 38.3}, "In2": {"Vzz_1e21_V_per_m2": 11.2, "asymmetry": 0.0, "Vzz_axis": "along c", "isotope": "115In", "quadrupole_coupling_size_MHz": 208, "highest_NQR_line_MHz": 34.7}, "In3": {"Vzz_1e21_V_per_m2": 11.7, "asymmetry": 0.0, "Vzz_axis": "along c", "isotope": "115In", "quadrupole_coupling_size_MHz": 218, "highest_NQR_line_MHz": 36.4}, "In4": {"Vzz_1e21_V_per_m2": 11.4, "asymmetry": 0.07, "Vzz_axis": "at right angles to c", "isotope": "115In", "quadrupole_coupling_size_MHz": 214, "highest_NQR_line_MHz": 35.6}, "In5": {"Vzz_1e21_V_per_m2": 12.2, "asymmetry": 0.05, "Vzz_axis": "at right angles to c", "isotope": "115In", "quadrupole_coupling_size_MHz": 227, "highest_NQR_line_MHz": 37.8}}}, "ground_state": {"method": "r²SCAN", "program": "dft", "energy_above_hull_meV_per_atom": 8, "magnetic_order": "none"}, "notes_on_the_results": {"notes": ["By Löwdin's projections, In1's p orbital along the axis of Vzz holds 0.53 electrons, and the two across it 0.68 each on average; In3's p orbital along the axis of Vzz holds 0.54 electrons, and the two across it 0.68 each on average; In5's p orbital along the axis of Vzz holds 0.54 electrons, and the two across it 0.71 each on average. These counts move charge from anions to cations, so they compare only between sites with like neighbours, and to about 0.03 electron. In our tests an imbalance of under 0.2 electron followed the gradient poorly.", "At La1, La2 and Y, a coarser mesh of k-points may change the gradient by up to a quarter, or by 0.04 × 10²¹ V/m² where it is small."]}, "run_times": {"this_property": ["r²SCAN single point with electric field gradients, 2 runs (16 atoms): 13 s (256 k-points) and 23 s (484 k-points) on 16 vCPUs (AMD EPYC).", "r²SCAN single point (16 atoms, 512 k-points): 25 s on 16 vCPUs (AMD EPYC).", "Together these used 16 vCPU-minutes."]}}